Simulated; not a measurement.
{"formula": "Bi12TiO20", "space_group": "I23", "property": "point defect", "of": {"defect": "O vacancy", "site": ["O", "8c", 0.3967, 0.3967, 0.3967]}, "method": {"name": "HSE06 supercell at one k-point, with the atoms held where r²SCAN left them after a search in PBEsol, and corrected for its size", "program": "VASP 6.6.1, with our DFT code for the band gap and the permittivities, and pydefect 0.10.1 for the correction", "known_error": "Seven anion vacancies' levels were 0.5 eV from measured ones on average."}, "notes": ["In such a compound of Bi and Ti, HSE06's gap may be too wide as well as too narrow, and the levels' depths err with it.", "The remaining notes are on the crystal's structure and ground state.", "With spin–orbit coupling a gap in r²SCAN is usually too narrow, so it needn't be nearer the real one than the gap without."], "caution": "Some of these results are doubtful; see the notes after them.", "values": {"host_band_gap_eV": 3.53, "stable_charges": [2, 0], "further_charges_may_be_stable": true, "transition_levels": [{"charges": "+2/0", "above_valence_band_eV": 3.24, "below_conduction_band_eV": 0.29}]}, "structure": {"cell": {"a": 10.216}, "sites": [["Bi", "24f", 0.0159, 0.1769, 0.3189], ["Ti", "2a", 0, 0, 0], ["O", "8c", 0.1932, 0.1932, 0.1932], ["O", "8c", 0.3967, 0.3967, 0.3967], ["O", "24f", 0.0125, 0.3667, 0.7479]], "relaxed_in": "r²SCAN", "starting_structure": "a calculated one from the Materials Project"}, "ground_state": {"method": "r²SCAN", "program": "our DFT code", "energy_above_hull_meV_per_atom": 0, "magnetic_order": "none"}, "notes_on_the_results": {"notes": ["Charges from +2 to 0 were calculated, in a supercell of 66 atoms whose images lie 10.2 Å apart. There, at one mean-value k-point, away from Γ, VASP relaxed eight defect structures with PBEsol, and then, with r²SCAN, the best at each charge that the defect held. A relaxation stops, often at its first step in the second functional, once it is predicted to gain under 4 meV more in the first or 8 meV in the second, and that gain is counted. One that runs out of steps may have up to 50 meV left. The size correction (after Kumagai and Oba) uses a static permittivity of 42. Of three sites it is on the one that is lowest at a charge of +2, by 0.13 and 0.33 eV in PBEsol. Its other charges were started only there, and on another site its levels may differ.", "VASP then ran HSE06 on four of the defect's structures and on the perfect cell, with the atoms held. Those are the states that were stable in r²SCAN or might become so, and the hybrid hasn't tested any other charge. The valence-band top is the perfect cell's highest level, moved by r²SCAN's step from its k-point to the true top, and the gap of 3.5 eV is HSE06's by our DFT code. These values leave out spin–orbit coupling, which narrows the ground state's gap by 0.29 eV.", "As the Fermi level rises through the gap, the defect's charge seems to go from +2 to 0. (+2/0) lies 3.24 eV above the valence-band top and 0.29 eV below the conduction-band bottom. It takes more than one electron at once (negative U), and there the charge +1 lies 0.26 eV higher by a hydrogen-like estimate. No negative state was found to be stable in the gap.", "Counting from the valence-band top, the study from r²SCAN's energies, in the same gap, has (+2/0) at 3.15 eV.", "At a charge of +2, one O atom nearby moves 2.7 Å, into the empty site (so that the vacancy is then on that atom's site), and then has 1 Ti at 1.81 Å. At a charge of 0, its nearest Ti (at first 1.83 Å away) moves by under 0.05 Å on average.", "No run was made at a negative charge, since the search stops where PBEsol shows no level of the defect's own for more electrons, so such a state isn't ruled out.", "At a charge of +2 the vacancy has moved from the site that is named to a neighbouring one, which may be of another kind. Only the nearest neighbours are listed, so longer bonds may be left out.", "The study in r²SCAN has these doubts, which the hybrid hasn't tested. A separate search, for the crystal's neutral vacancies, which our DFT code relaxed from a learned potential's guesses, found this defect lower, with a formation energy at the valence-band top of 1.11 eV at a charge of 0, though perhaps on another site. So a stable charge or a level may be missing or wrong here.", "The remaining notes are on the crystal's structure and ground state.", "The ground state's band edges weren't searched for again with spin–orbit coupling, so its gap with that may be too wide.", "Without spin–orbit coupling, a wide gap in r²SCAN of an oxide of Bi is typically within about 10% of the measured edge of absorption."]}, "run_times": {"this_property": ["Our DFT code, r²SCAN single point (33 atoms, 5×5×5 k-mesh): 18 s on 16 vCPUs (AMD EPYC).", "Our DFT code, HSE06 single point with band energies (33 atoms, 3×3×3 k-mesh, bands at 2 k-points): 2.4 min on 16 vCPUs (AMD EPYC).", "Our DFT code, r²SCAN single point with band energies (33 atoms, 32 k-points, bands at 4 k-points): 29 s on 4 vCPUs (AMD EPYC).", "Our DFT code, r²SCAN DFPT Γ-point phonons, permittivity and Born charges with their ground state (33 atoms, 3×3×3 k-mesh, further k-points of its own for the field's response): 3.2 min on 16 vCPUs (AMD EPYC).", "pydefect, finite-size charge corrections, 14 runs: 2 to 5 s each on 4 vCPUs, summing to 35 s.", "Its runs, timed or not, include those on the perfect crystal, and the semilocal search for the defect's structures."]}}